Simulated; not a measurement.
{"formula": "Rb2TeI6", "space_group": "Fm-3m", "property": "the band gap in LAK, TASK, mTASK or HLE17, semilocal stand-ins for a hybrid", "method": {"name": "a meta-GGA made for gaps, starting from the crystal as relaxed in r²SCAN+rVV10", "program": "VASP 6.6.1", "settings": {"functional": "mTASK"}, "run_in": "mTASK", "in_general": "Each meta-GGA is self-consistent on the ground state's structure and magnetic order, without spin–orbit coupling. Against measured gaps, our mean signed errors for s–p semiconductors and for insulators over 4.5 eV were: TASK +0.1 and −0.5 eV, mTASK +0.4 and +0.5, LAK −0.2 and −2.4, HLE17 −0.3 and −1.7, and r²SCAN −0.6 and −2.5. All were low for oxides with empty d shells, and TASK averaged −0.7 in oxides and fluorides. VASP gives the levels, and our own scripts find the band edges. Any check in GPAW calls Libxc through a wrapper of our own for LAK and HLE17, and makes some of its PAW files afresh."}, "values": {"band_gap_in_mTASK_in_eV": 1.92, "excess_of_the_least_direct_gap_over_the_band_gap_in_mTASK_in_eV": 0.34}, "structure": {"cell": {"a": 11.579}, "sites": [["Rb", "8c", 0.25, 0.25, 0.25], ["Te", "4a", 0, 0, 0], ["I", "24e", 0.2535, 0, 0]], "relaxed_in": "r²SCAN+rVV10", "starting_structure": "a calculated one from the Materials Cloud three-dimensional crystals database, as copied in the data set Massive Atomic Diversity"}, "notes_on_the_results": {"notes": ["Band gap in mTASK, by VASP, on the structure that r²SCAN+rVV10 gave: 1.92 eV, indirect, from X to L. The least direct gap is 2.25 eV, at L.", "Band gap in r²SCAN+rVV10 itself, by our DFT code in the ground state: 1.39 eV, indirect, from Γ to L."]}, "run_times": {"this_calculation": ["VASP, mTASK ground state and band-edge search (9 atoms, 3×3×3 k-mesh): 3.3 min on 16 vCPUs (AMD EPYC)."]}}